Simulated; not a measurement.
{"subject": "A step of wet etching: the Ge–H bond of GeH(GeH₃)₂–H, attacked in water by OH⁻, with 2 further water molecules", "context": "The cluster is a free molecule that stands for one site of germanium, with no lattice to hold it. The etchant is met in TMAH, KOH and ammonia baths. Clusters and etchants are crossed systematically, so this needn't be a workable etch, and one step's rate isn't a film's etch rate.", "cluster_smiles": "[GeH3][GeH:1]([GeH3])[H:2]", "etchant_smiles": "[OH-:3]", "numbered_atoms": "1 is the centre, 2 leaves it, and 3 or an atom like it attacks. Protons on N, O, S and halogens are free to move, so the names are of the starting forms.", "total_charge": -1, "method": {"search": "A learned potential (OrbMol-v2), with a correction for the solvent that we fitted to DFT, searched at random for the complexes, intermediates and saddles, with protons passing directly or by way of the other molecules. It kept only paths on which the named etchant breaks the named bond, though a water may bind the centre too, and which leave the cluster's other bonds whole. So an attack by another of the molecules, on another bond or on a capping group may be faster. Most of that search ran on a quicker network that we taught to copy the potential, which then refined the lowest. All structures are closed shells, so no path by way of radicals, or of the solid's own electrons and holes, was searched.", "structures_and_vibrations": "B3LYP-D4 in PySCF, in a C-PCM continuum of water with SMD's radii (but at least 2 Å for metals), then converged the lowest candidates, followed each saddle downhill to both its ends by relaxations in short steps, and gave the vibrations, by differences of its forces. Its basis is def2-SVP on H to F, and def2-TZVP on heavier atoms without the main groups' f functions, with diffuse functions on N, chalcogens and halogens. Every structure, vibration and energy here is from DFT or beyond. ", "energies": "Final energies are single points by PySCF, in the def2-TZVPD basis with density fitting, in SMD's continuum of water at 25 °C, with SMD18's radii for Br and I and at least 2 Å for each metal. Elements past Kr have def2's scalar-relativistic core potentials, and there is no other relativity, no spin–orbit coupling and no counterpoise correction. The second continuum is C-PCM, with 1.2 times the van der Waals radii (1.32 Å for H, and at least 2.4 Å for metals) and no surface tensions. The values in a vacuum are on the same structures. There most ions with two or more negative charges don't bind their last electrons, which only the basis holds in. CCSD(T) is a composite estimate of its basis limit in a vacuum, with ωB97M-V's solvation energy added: Hartree–Fock in quadruple zeta, MP2's correlation extrapolated from triple and quadruple zeta (both by PySCF), and Psi4's DLPNO-CCSD(T) less its local MP2 in triple zeta, with its normal cut-offs, but for a tight one on pairs and looser ones on triples. The bases are jun-cc-pV(n+d)Z for H, B to F and Al to Cl, cc-pwCVnZ for the d block, and aug-cc-pwCVnZ less its highest diffuse shell for the heavier p block, with core potentials from Cu on. The d block's outer cores and the heavier p block's d shells are correlated, and other cores are frozen. On 14 small reactions of ours, the local approximation was 0.014 eV (0.6% of their mean size) from canonical CCSD(T) on average, and at most 0.04 eV (3%), and bound every complex a little too weakly.", "charges_and_bond_orders": "Charges, Wiberg's bond orders (both in intrinsic atomic orbitals) and frontier levels are ωB97M-V's in SMD. Atoms are numbered by their lines in that point's own structure, and angles are in degrees.", "free_energies": "A free energy adds to each method's energy the zero-point and thermal terms of a rigid rotor and harmonic oscillator, with Grimme's free-rotor entropy for soft modes, at 1 mol/L. Each state is the lowest arrangement that was found for it, with no symmetry number or entropy of conformers, so values are for one bond. Changes of conformer and of hydrogen bonds, the moves of protons away from an intermediate's centre or within the reactants' and products' complexes, and a metal's uptake of water are all taken to be fast.", "barriers_and_rates": "The barrier is the largest rise in free energy along the path, from the separate reactants, their complex, or any intermediate that is reached before that rise's top. B3LYP-D4, with estimated thermal terms, judges which minima off the path are so reached. But where such a minimum seemed deep enough to raise the barrier, and its way in lay within about 30 kJ/mol of that top, ωB97M-V at 25 °C settles it for all methods. Every method's barrier is along the path that is lowest by ωB97M-V, which needn't be its own lowest. Rates are Eyring's, with no tunnelling or recrossing. The continuum is that of pure water at 25 °C at every temperature, which is a rough stand-in for a hot or concentrated bath, and its own entropy is counted in the energy. Bringing molecules together costs a gas's entropy here, so a barrier from the separate reactants probably grows too fast with temperature, by roughly 15 kJ/mol in 100 K, and these rates give no reliable activation energy."}, "known_errors": "These calculations missed their check against measurements, in every method. On 31 measured rates of molecules in water, ωB97M-V's barriers are 13 kJ/mol (17%) off on average, which is over a hundredfold in rate. It orders 49 of 53 clearly different pairs of molecules' rates rightly, but its differences are about as far off as the measured ones are large. Against 19 etch rates of Si, Ge and their compounds, each taken as one site's barrier, it's 27 kJ/mol (30%) off, and orders only 16 of 21 clear pairs rightly, so it doesn't predict selectivities. Its 22 activation energies are 30 kJ/mol (51%) too low on average. No molecule tested an oxidation, fluoride's attack on Si, or any bond of Si or Ge but Si–O, and nothing tested HfO₂, ZrO₂, a low-k film or any III–V compound but AlN. For bonds of Ge, ωB97M-V rightly makes SiGe slower than Si in TMAH, but with a barrier 40 kJ/mol (46%) too high. That of Ge in H₂O₂ is 57 (83%) too high, which wrongly makes it slower than Si there, though it really etches far faster. Water's own path also runs in such a bath, so a barrier above water's doesn't mean that this etchant slows the step. In our own tests, three new searches in place of the one, with an earlier and less thorough way of following them up, moved 102 barriers by 4 kJ/mol (6%) on average, 13 of them by over 10, and by at most 26. Converging and vibrating the structures again in a triple-zeta basis on every atom moved 21 smaller cases' barriers by 1.2 kJ/mol (1.4%) on average, and by at most 4. The forces leave out the grid's response. Adding it, on a finer grid, moved 34 structures' free energies by 0.3 kJ/mol on average (0.4% of a typical barrier), and by at most 3.", "separate_reactants": {"about": "The zero of every level is the cluster alone at 1 mol/L, and the etchant together with its waters at 1 mol/L, each in the continuum.", "cluster": {"centre": "Ge2", "centre's_charge": 0.15, "centre's_neighbours": [{"atoms": "Ge2–H7", "group": "H, which leaves", "length_ang": 1.546, "bond_order": 0.97, "charge": -0.08}, {"atoms": "Ge2–Ge1", "group": "GeH₃", "length_ang": 2.437, "bond_order": 0.99, "charge": 0.28, "angle_from_the_leaving_atom": 110}, {"atoms": "Ge2–Ge3", "group": "GeH₃", "length_ang": 2.437, "bond_order": 0.99, "charge": 0.28, "angle_from_the_leaving_atom": 110}, {"atoms": "Ge2–H8", "group": "H", "length_ang": 1.546, "bond_order": 0.97, "charge": -0.08, "angle_from_the_leaving_atom": 107}], "highest_filled_eV": -9.348, "lowest_empty_eV": 1.337}, "etchant_with_its_waters": {"molecules": "OH⁻ + 2 H₂O", "highest_filled_eV": -9.597}}, "mechanism": "associative: the centre takes a new group, and the bond breaks afterwards", "lowest_path_found": [{"point": "the reactants' complex", "molecules": "Ge₃H₈ + OH⁻ + 2 H₂O", "free_energy_at_25_C_kJ_per_mol": {"ωB97M-V": 29.0, "PBE0-D3(BJ)": 28.8, "r²SCAN-D4": 28.4, "LC-ωPBE-D3(BJ)": 28.9, "ωB97M-V in C-PCM": 39.7}, "energy_without_thermal_terms_by_ωB97M-V_kJ_per_mol": -21.1, "centre": "Ge2", "centre's_charge": 0.14, "centre's_neighbours": [{"atoms": "Ge2–H4", "group": "H, which leaves", "length_ang": 1.545, "bond_order": 0.96, "charge": -0.08}, {"atoms": "Ge2–Ge1", "group": "GeH₃", "length_ang": 2.435, "bond_order": 1.0, "charge": 0.27, "angle_from_the_leaving_atom": 111}, {"atoms": "Ge2–Ge3", "group": "GeH₃", "length_ang": 2.435, "bond_order": 1.0, "charge": 0.28, "angle_from_the_leaving_atom": 109}, {"atoms": "Ge2–H11", "group": "H", "length_ang": 1.546, "bond_order": 0.97, "charge": -0.07, "angle_from_the_leaving_atom": 107}]}, {"point": "saddle 1", "what": "Between the two ends of its descents, Ge2–O5 forms.", "unstable_mode_per_cm": "62i", "that_mode_mostly_changes": ["Ge2–Ge3"], "free_energy_at_25_C_kJ_per_mol": {"ωB97M-V": 81.3, "PBE0-D3(BJ)": 83.4, "r²SCAN-D4": 80.3, "LC-ωPBE-D3(BJ)": 97.3, "ωB97M-V in C-PCM": 68.6}, "energy_without_thermal_terms_by_ωB97M-V_kJ_per_mol": 34.1, "centre": "Ge2", "centre's_charge": 0.49, "centre's_neighbours": [{"atoms": "Ge2–H4", "group": "H, which leaves", "length_ang": 1.543, "bond_order": 0.93, "charge": -0.11}, {"atoms": "Ge2–Ge1", "group": "GeH₃", "length_ang": 2.431, "bond_order": 0.97, "charge": 0.24, "angle_from_the_leaving_atom": 120}, {"atoms": "Ge2–Ge3", "group": "GeH₃", "length_ang": 2.856, "bond_order": 0.52, "charge": -0.16, "angle_from_the_leaving_atom": 86}, {"atoms": "Ge2–O5", "group": "OH", "length_ang": 2.0, "bond_order": 0.45, "charge": -0.93, "hydrogen_bonds_accepted": 1, "angle_from_the_leaving_atom": 94}, {"atoms": "Ge2–H11", "group": "H", "length_ang": 1.54, "bond_order": 0.93, "charge": -0.1, "angle_from_the_leaving_atom": 118}]}, {"point": "intermediate 1", "what": "an adduct", "molecules": "Ge₃H₉O⁻ + 2 H₂O", "free_energy_at_25_C_kJ_per_mol": {"ωB97M-V": 77.7, "PBE0-D3(BJ)": 81.3, "r²SCAN-D4": 79.0, "LC-ωPBE-D3(BJ)": 95.0, "ωB97M-V in C-PCM": 65.2}, "energy_without_thermal_terms_by_ωB97M-V_kJ_per_mol": 33.0, "centre": "Ge2", "centre's_charge": 0.55, "centre's_neighbours": [{"atoms": "Ge2–H4", "group": "H, which leaves", "length_ang": 1.54, "bond_order": 0.93, "charge": -0.1}, {"atoms": "Ge2–Ge1", "group": "GeH₃", "length_ang": 2.427, "bond_order": 0.97, "charge": 0.24, "angle_from_the_leaving_atom": 119}, {"atoms": "Ge2–Ge3", "group": "GeH₃", "length_ang": 3.0, "bond_order": 0.39, "charge": -0.25, "angle_from_the_leaving_atom": 82}, {"atoms": "Ge2–O5", "group": "OH", "length_ang": 1.949, "bond_order": 0.52, "charge": -0.91, "hydrogen_bonds_accepted": 1, "angle_from_the_leaving_atom": 98}, {"atoms": "Ge2–H11", "group": "H", "length_ang": 1.537, "bond_order": 0.94, "charge": -0.1, "angle_from_the_leaving_atom": 117}]}, {"point": "held point 1", "what": "No lower saddle was found for this part, in which Ge2–H4 breaks. In its place this is the structure relaxed with Ge2–H4 held apart, from which DFT falls to the bonded side when it's let go.", "force_left_on_that_bond_eV_per_ang": 0.05, "free_energy_at_25_C_kJ_per_mol": {"ωB97M-V": 111.4, "PBE0-D3(BJ)": 113.7, "r²SCAN-D4": 111.3, "LC-ωPBE-D3(BJ)": 116.7, "ωB97M-V in C-PCM": 111.9}, "energy_without_thermal_terms_by_ωB97M-V_kJ_per_mol": 69.9, "centre": "Ge2", "centre's_charge": 0.57, "centre's_neighbours": [{"atoms": "Ge2–H4", "group": "H, which leaves", "length_ang": 3.508, "bond_order": 0, "charge": -0.64}, {"atoms": "Ge2–Ge1", "group": "GeH₃", "length_ang": 2.444, "bond_order": 0.96, "charge": 0.24, "angle_from_the_leaving_atom": 81}, {"atoms": "Ge2–Ge3", "group": "GeH₃", "length_ang": 2.446, "bond_order": 0.96, "charge": 0.25, "angle_from_the_leaving_atom": 75}, {"atoms": "Ge2–O5", "group": "OH", "length_ang": 1.85, "bond_order": 0.72, "charge": -0.89, "hydrogen_bonds_accepted": 0, "angle_from_the_leaving_atom": 169}, {"atoms": "Ge2–H11", "group": "H", "length_ang": 1.541, "bond_order": 0.94, "charge": -0.09, "angle_from_the_leaving_atom": 69}]}, {"point": "intermediate 2", "what": "an intermediate with the bond broken and a new group on the centre", "molecules": "Ge₃H₈O + H⁻ + 2 H₂O", "free_energy_at_25_C_kJ_per_mol": {"ωB97M-V": 109.1, "PBE0-D3(BJ)": 107.6, "r²SCAN-D4": 101.5, "LC-ωPBE-D3(BJ)": 115.9, "ωB97M-V in C-PCM": 100.2}, "energy_without_thermal_terms_by_ωB97M-V_kJ_per_mol": 54.4, "centre": "Ge2", "centre's_charge": 0.57, "centre's_neighbours": [{"atoms": "Ge2–H4", "group": "H, which leaves", "length_ang": 3.44, "bond_order": 0, "charge": -0.62}, {"atoms": "Ge2–Ge1", "group": "GeH₃", "length_ang": 2.443, "bond_order": 0.96, "charge": 0.24, "angle_from_the_leaving_atom": 72}, {"atoms": "Ge2–Ge3", "group": "GeH₃", "length_ang": 2.444, "bond_order": 0.95, "charge": 0.24, "angle_from_the_leaving_atom": 106}, {"atoms": "Ge2–O5", "group": "OH", "length_ang": 1.831, "bond_order": 0.75, "charge": -0.89, "hydrogen_bonds_accepted": 1, "angle_from_the_leaving_atom": 43}, {"atoms": "Ge2–H11", "group": "H", "length_ang": 1.547, "bond_order": 0.94, "charge": -0.09, "angle_from_the_leaving_atom": 138}]}, {"point": "saddle 2", "what": "Between the two ends of its descents, H15 moves from O5 to H4.", "unstable_mode_per_cm": "1306i", "that_mode_mostly_changes": ["H4–H15", "O5–H15"], "free_energy_at_25_C_kJ_per_mol": {"ωB97M-V": 110.5, "PBE0-D3(BJ)": 105.9, "r²SCAN-D4": 94.7, "LC-ωPBE-D3(BJ)": 116.2, "ωB97M-V in C-PCM": 103.7}, "energy_without_thermal_terms_by_ωB97M-V_kJ_per_mol": 64.4, "centre": "Ge2", "centre's_charge": 0.57, "centre's_neighbours": [{"atoms": "Ge2–H4", "group": "H, which leaves", "length_ang": 3.319, "bond_order": 0, "charge": -0.47}, {"atoms": "Ge2–Ge1", "group": "GeH₃", "length_ang": 2.447, "bond_order": 0.95, "charge": 0.22, "angle_from_the_leaving_atom": 72}, {"atoms": "Ge2–Ge3", "group": "GeH₃", "length_ang": 2.446, "bond_order": 0.95, "charge": 0.22, "angle_from_the_leaving_atom": 113}, {"atoms": "Ge2–O5", "group": "OH", "length_ang": 1.806, "bond_order": 0.82, "charge": -0.94, "hydrogen_bonds_accepted": 1, "angle_from_the_leaving_atom": 40}, {"atoms": "Ge2–H11", "group": "H", "length_ang": 1.552, "bond_order": 0.93, "charge": -0.1, "angle_from_the_leaving_atom": 133}], "other_changing_bonds": [{"atoms": "H4–H15", "length_ang": 1.074, "bond_order": 0.45}, {"atoms": "O5–H15", "length_ang": 1.184, "bond_order": 0.45}]}, {"point": "the products' complex", "molecules": "Ge₃H₇O⁻ + H₂ + 2 H₂O", "free_energy_at_25_C_kJ_per_mol": {"ωB97M-V": 19.1, "PBE0-D3(BJ)": 22.2, "r²SCAN-D4": 10.8, "LC-ωPBE-D3(BJ)": 23.3, "ωB97M-V in C-PCM": 15.8}, "energy_without_thermal_terms_by_ωB97M-V_kJ_per_mol": -6.6, "centre": "Ge2", "centre's_charge": 0.6, "centre's_neighbours": [{"atoms": "Ge2–H4", "group": "H₂, which leaves", "length_ang": 3.515, "bond_order": 0, "charge": -0.01}, {"atoms": "Ge2–Ge1", "group": "GeH₃", "length_ang": 2.453, "bond_order": 0.93, "charge": 0.2}, {"atoms": "Ge2–Ge3", "group": "GeH₃", "length_ang": 2.454, "bond_order": 0.93, "charge": 0.2}, {"atoms": "Ge2–O6", "group": "O", "length_ang": 1.773, "bond_order": 0.92, "charge": -1.03, "hydrogen_bonds_accepted": 2}, {"atoms": "Ge2–H11", "group": "H", "length_ang": 1.561, "bond_order": 0.9, "charge": -0.13}], "imaginary_modes_counted_as_real_per_cm": ["36i"]}], "barrier": {"at_25_C_kJ_per_mol": {"ωB97M-V": 111.4, "PBE0-D3(BJ)": 113.7, "r²SCAN-D4": 111.3, "LC-ωPBE-D3(BJ)": 116.7, "ωB97M-V in C-PCM": 111.9}, "range_over_the_methods_kJ_per_mol": 5.4, "that_range_as_percent_of_ωB97M-V's_barrier": 5, "by_ωB97M-V_it_runs": "from the separate reactants to held point 1", "its_parts_by_ωB97M-V_kJ_per_mol": {"energy_in_a_vacuum": 53.4, "the_continuum": 16.5, "zero_point_energy": -3.6, "thermal_enthalpy": 3.2, "minus_T_times_entropy": 41.8}, "the_same_rise_by_the_structures'_B3LYP-D4_kJ_per_mol": 127.5}, "rates": [{"celsius": 25, "barrier_by_ωB97M-V_kJ_per_mol": 111.4, "log10_of_the_rate_per_second_with_1_mol_per_L_of_etchant": {"ωB97M-V": -6.7, "PBE0-D3(BJ)": -7.1, "r²SCAN-D4": -6.7, "LC-ωPBE-D3(BJ)": -7.7, "ωB97M-V in C-PCM": -6.8}, "log10_of_the_dilute_rate_constant_from_the_separate_reactants_by_ωB97M-V_L_per_mol_s": -6.7}, {"celsius": 80, "barrier_by_ωB97M-V_kJ_per_mol": 119.8, "log10_of_the_rate_per_second_with_1_mol_per_L_of_etchant": {"ωB97M-V": -4.9, "PBE0-D3(BJ)": -5.2, "r²SCAN-D4": -4.8, "LC-ωPBE-D3(BJ)": -5.7, "ωB97M-V in C-PCM": -4.9}}], "another_path": {"mechanism": "direct: no adduct of the new group was found to lie on the path", "points": ["the reactants' complex", {"point": "saddle 3", "what": "Between the two ends of its descents, Ge2–O5 forms, Ge2–H4 breaks and H16 moves from O6 to H4.", "unstable_mode_per_cm": "1027i", "that_mode_mostly_changes": ["O6–H16", "H4–H16"], "free_energy_at_25_C_kJ_per_mol": {"ωB97M-V": 122.9, "PBE0-D3(BJ)": 117.8, "r²SCAN-D4": 109.6, "LC-ωPBE-D3(BJ)": 127.4, "ωB97M-V in C-PCM": 114.8}, "energy_without_thermal_terms_by_ωB97M-V_kJ_per_mol": 87.4, "centre": "Ge2", "centre's_charge": 0.51, "centre's_neighbours": [{"atoms": "Ge2–H4", "group": "H₂, which leaves", "length_ang": 2.268, "bond_order": 0.16, "charge": -0.35}, {"atoms": "Ge2–Ge1", "group": "GeH₃", "length_ang": 2.435, "bond_order": 0.96, "charge": 0.25, "angle_from_the_leaving_atom": 78}, {"atoms": "Ge2–Ge3", "group": "GeH₃", "length_ang": 2.43, "bond_order": 0.97, "charge": 0.27, "angle_from_the_leaving_atom": 77}, {"atoms": "Ge2–O5", "group": "OH", "length_ang": 1.901, "bond_order": 0.61, "charge": -0.94, "hydrogen_bonds_accepted": 0, "angle_from_the_leaving_atom": 176}, {"atoms": "Ge2–H11", "group": "H", "length_ang": 1.546, "bond_order": 0.93, "charge": -0.1, "angle_from_the_leaving_atom": 81}], "other_changing_bonds": [{"atoms": "H4–H16", "length_ang": 1.007, "bond_order": 0.5}, {"atoms": "O6–H16", "length_ang": 1.256, "bond_order": 0.39}]}, "the products' complex"], "barrier_at_25_C_kJ_per_mol": {"ωB97M-V": 122.9, "PBE0-D3(BJ)": 117.8, "r²SCAN-D4": 109.6, "LC-ωPBE-D3(BJ)": 127.4, "ωB97M-V in C-PCM": 114.8}}, "net_reaction": {"about": "That bond's reaction with the neutral reagent, between separate molecules in the continuum with no explicit water, each at 1 mol/L but for water, which is pure. Against eight measured equilibria, ωB97M-V's net reactions are 28 kJ/mol (109%) too favourable for the four in which HF replaces a borate's OH, and 6 (47%) off on average for the rest.", "smiles": "O + [GeH3][GeH2][GeH3] >> [H][H] + [OH][GeH]([GeH3])[GeH3]", "free_energy_at_25_C_kJ_per_mol": {"ωB97M-V": 6.4, "PBE0-D3(BJ)": 11.6, "r²SCAN-D4": 1.1, "LC-ωPBE-D3(BJ)": 10.6, "CCSD(T)": 9.6, "ωB97M-V in C-PCM": 5.1}, "energy_without_thermal_terms_by_ωB97M-V_kJ_per_mol": 19.8}, "other_saddles_or_held_points": {"about": "These are the structures' own B3LYP-D4 energies, with no thermal terms, above the reactants' complex. None is on the paths above.", "list": [{"between": ["the reactants' complex", "intermediate 2"], "is_a_saddle": false, "energy_kJ_per_mol": 105.5, "changing_bonds_ang": ["Ge–H 3.11"]}]}, "starts_in_the_search": 8127, "doubts": ["Some of these results are doubtful; see the notes after them."], "series": ["Ge–H, with H or GeH₃ on the centre, in which what changes is the number of GeH₃ groups on the centre", "MH–H with two M′H₃ groups, in which what changes is the elements M and M′", "GeH(GeH₃)₂–H with each etchant"], "structures_ang": {"the separate cluster": ["Ge 0.078 -1.775 1.013", "Ge -0.942 0.286 0.205", "Ge 0.616 1.564 -1.163", "H 1.325 -1.458 1.865", "H -0.905 -2.591 1.881", "H 0.518 -2.656 -0.175", "H -2.202 -0.053 -0.624", "H -1.400 1.145 1.406", "H -0.028 2.865 -1.689", "H 1.074 0.728 -2.376", "H 1.867 1.945 -0.344"], "the reactants' complex": ["Ge -1.771 -0.808 0.375", "Ge -0.534 1.206 0.961", "Ge -0.669 2.843 -0.837", "H 0.950 0.880 1.242", "O 1.917 -1.856 1.999", "O 1.653 -0.408 -1.964", "O 1.503 -2.505 -0.461", "H -1.449 -1.981 1.324", "H -1.459 -1.243 -1.070", "H -3.286 -0.520 0.467", "H -1.121 1.810 2.257", "H 0.154 4.110 -0.520", "H -0.131 2.237 -2.151", "H -2.134 3.266 -1.072", "H 1.576 -0.953 2.082", "H 1.554 -1.235 -1.362", "H 0.899 0.158 -1.746", "H 0.620 -2.893 -0.545", "H 1.727 -2.111 1.020"], "saddle 1": ["Ge -0.281 0.917 1.264", "Ge 0.800 -0.473 -0.412", "Ge 3.197 -0.165 1.109", "H 0.973 -1.984 -0.155", "O -0.789 -0.708 -1.604", "O -2.915 -1.683 0.181", "O -1.607 1.710 -2.327", "H -1.807 1.087 1.043", "H 0.349 2.328 1.272", "H -0.077 0.311 2.670", "H 1.581 0.153 -1.583", "H 3.795 1.266 1.453", "H 3.303 -0.805 2.559", "H 4.510 -0.809 0.485", "H -1.522 -1.093 -1.085", "H -2.931 -0.872 0.714", "H -3.795 -1.720 -0.226", "H -1.482 1.758 -3.286", "H -1.303 0.785 -2.074"], "intermediate 1": ["Ge -0.268 0.876 1.295", "Ge 0.722 -0.491 -0.448", "Ge 3.233 -0.131 1.154", "H 0.994 -1.979 -0.157", "O -0.818 -0.731 -1.619", "O -2.949 -1.648 0.122", "O -1.656 1.694 -2.371", "H -1.792 1.091 1.089", "H 0.400 2.267 1.336", "H -0.073 0.213 2.675", "H 1.570 0.158 -1.553", "H 3.915 1.290 1.403", "H 3.407 -0.674 2.644", "H 4.528 -0.844 0.552", "H -1.562 -1.100 -1.103", "H -2.936 -0.874 0.708", "H -3.830 -1.629 -0.281", "H -1.541 1.734 -3.331", "H -1.345 0.777 -2.114"], "held point 1": ["Ge -1.071 0.162 -2.249", "Ge 0.565 0.860 -0.573", "Ge 2.164 -0.883 0.050", "H -1.265 -1.418 1.369", "O 1.530 2.258 -1.304", "O 0.020 -0.546 3.310", "O -2.958 0.357 0.961", "H -2.229 1.175 -2.357", "H -1.651 -1.226 -1.922", "H -0.365 0.087 -3.621", "H -0.069 1.569 0.640", "H 1.548 -2.287 -0.095", "H 3.386 -0.784 -0.891", "H 2.660 -0.708 1.501", "H 1.997 1.976 -2.106", "H -0.494 -0.896 2.510", "H 0.927 -0.454 2.981", "H -2.262 -0.362 1.124", "H -2.433 1.119 0.672"], "intermediate 2": ["Ge -2.364 -1.221 -0.699", "Ge -0.583 0.315 -1.364", "Ge -0.429 2.242 0.132", "H 0.834 -2.318 0.337", "O 1.006 -0.593 -1.371", "O 2.910 0.637 0.242", "O 1.390 -0.779 2.192", "H -2.371 -1.424 0.828", "H -3.732 -0.629 -1.108", "H -2.207 -2.595 -1.383", "H -0.750 0.775 -2.831", "H -1.733 3.067 0.038", "H -0.262 1.784 1.595", "H 0.751 3.166 -0.232", "H 0.954 -1.342 -0.671", "H 2.515 0.233 1.044", "H 2.311 0.293 -0.462", "H 0.626 -0.186 2.266", "H 1.134 -1.424 1.448"], "saddle 2": ["Ge -2.231 -1.211 -0.554", "Ge -0.502 0.325 -1.352", "Ge -0.406 2.311 0.072", "H 0.989 -2.318 -0.007", "O 1.096 -0.518 -1.365", "O 2.850 0.622 0.357", "O 1.057 -0.895 2.124", "H -2.105 -1.465 0.963", "H -3.628 -0.599 -0.807", "H -2.179 -2.575 -1.276", "H -0.803 0.741 -2.817", "H -1.726 3.110 -0.036", "H -0.223 1.913 1.553", "H 0.751 3.257 -0.314", "H 1.040 -1.471 -0.665", "H 2.441 0.231 1.152", "H 2.257 0.270 -0.361", "H 0.333 -0.257 2.021", "H 0.992 -1.470 1.313"], "the products' complex": ["Ge 0.920 0.962 2.087", "Ge 1.268 -0.037 -0.126", "Ge 0.619 -2.402 -0.074", "H -2.206 -0.083 0.409", "O -1.306 -0.608 -2.743", "O 0.359 0.842 -1.370", "O -0.939 2.922 -0.508", "H 1.906 0.391 3.134", "H 1.117 2.498 2.060", "H -0.509 0.698 2.615", "H 2.795 0.030 -0.443", "H 0.594 -3.020 -1.493", "H 1.597 -3.245 0.779", "H -0.792 -2.594 0.527", "H -0.959 -1.511 -2.714", "H -2.940 -0.111 0.603", "H -0.643 -0.060 -2.195", "H -0.418 2.105 -0.826", "H -0.462 3.223 0.279"], "saddle 3": ["Ge 1.196 -1.216 -1.045", "Ge 0.465 1.102 -0.905", "Ge 1.514 2.523 0.763", "H -0.295 0.242 1.050", "O 1.168 1.904 -2.479", "O -2.350 -0.691 1.222", "O -2.035 -3.330 1.106", "H -0.003 -2.188 -1.025", "H 1.996 -1.476 -2.346", "H 2.112 -1.560 0.148", "H -1.053 1.313 -1.112", "H 2.419 3.598 0.112", "H 2.389 1.668 1.703", "H 0.455 3.247 1.619", "H 0.869 1.424 -3.266", "H -1.212 -0.169 1.124", "H -2.656 -3.693 1.754", "H -2.806 -0.365 0.430", "H -2.174 -2.335 1.147"]}, "notes_on_the_results": {"doubts": ["The highest point of the climb is held point 1, and no saddle, so the barrier is only a rough one."]}, "run_times": ["search by a learned potential (OrbMol-v2) plus a model of solvation, 4 runs (8 to 19 atoms): 18 to 1,025 s each on 16 vCPUs (AMD EPYC).", "convergence of saddles, with the descents to their ends, by B3LYP-D4 in C-PCM water, in PySCF, 6 runs (19 atoms): 447 to 1,272 s each on 8 vCPUs (AMD EPYC, Intel Xeon).", "relaxation of the lowest candidates by B3LYP-D4 in C-PCM water, in PySCF, 4 runs (19 atoms): 308 to 433 s each on 8 vCPUs (AMD EPYC, Intel Xeon).", "vibrations by B3LYP-D4 in C-PCM water, in PySCF, 10 runs (12 to 19 atoms): 214 to 556 s each on 16 vCPUs (AMD EPYC, Intel Xeon).", "def2-TZVPD single points in PySCF, in four functionals in SMD water, and in ωB97M-V also in C-PCM and a vacuum, 16 runs (2 to 19 atoms): 5 to 503 s each on 4 vCPUs (AMD EPYC, Intel Xeon).", "relaxation of the lowest candidates by B3LYP-D4 in C-PCM water, in PySCF, 5 runs (2 to 12 atoms): 12 to 58 s each on 4 vCPUs (AMD EPYC).", "vibrations by B3LYP-D4 in C-PCM water, in PySCF, 4 runs (2 to 11 atoms): 4 to 227 s each on 4 vCPUs (AMD EPYC).", "search by a learned potential (OrbMol-v2) plus a model of solvation, 2 runs (2 to 3 atoms): 10 to 13 s each on 4 vCPUs (AMD EPYC)."]}